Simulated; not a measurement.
{"formula": "Y5MgPd6", "space_group": "Immm", "property": "optical response and colour of a metal", "method": {"name": "r²SCAN", "program": "dft", "known_error": "In our tests on 21 metals, its reflectance near 633 nm missed the measured one by 4 percentage points in the median, but by 19 to 28 in copper, TiN and AuAl₂, and in an earlier test by 38 in VN."}, "notes": ["The spectrum is that of independent particles, without local fields or spin–orbit coupling. The free electrons' damping isn't calculated, but taken as 0.1 eV. The transitions between bands are smeared by 0.1 eV, and their lifetimes, which would smooth peaks and dips, are left out.", "A reflectance is a flat surface's at normal incidence, and the colour is that of its mirror reflection in daylight. They and ε are means over polarisations. The film is free-standing and has that mean ε, and the sunlight is AM1.5G. The sphere is far smaller than the wavelength, and a value for a range is a mean over photon energy.", "The lowest plasmon is taken as the first energy at which ε₁ rises through zero with an ε₂ under 2, or under 5 if that zero is sharp. The strongest peak of energy loss can lie far higher. Over 8 eV ε₁ often grazes zero, so the plasmon can be many eV wide, and another zero could have counted. Its energy hasn't been tested against measurement."], "values": {"unscreened_plasma_energy_of_free_electrons_eV": 4.64, "least_unscreened_plasma_energy_over_polarisations_eV": 4.31, "polarisation_of_plasmon_and_onset": "along b", "lowest_plasmon_eV": 11.29, "interband_onset_eV": null, "reflectance_percent": {"450 nm": 33, "550 nm": 49, "633 nm": 68, "650 nm": 69}, "permittivity_at_633_nm": {"ε1": -7.9, "ε2": 6.7}, "interband_ε2": {"0.5 eV": 83, "0.75 eV": 30, "1 eV": 22, "1.25 eV": 18, "1.5 eV": 12, "2 eV": 6.0, "3 eV": 5.8, "5 eV": 8.0}, "plasmonic_quality_−ε1/ε2_at_633_nm": 1.2, "colour_CIELAB": {"L*": 77, "a*": 8, "b*": 21, "C*": 23}, "sunlight_absorbed_by_an_opaque_piece_percent": 35, "daylight_through_a_10_nm_film_percent": 54, "width_of_hyperbolic_range_eV": 0.0, "absorption_of_a_small_sphere_in_water_um2_per_um3": {"400 to 700 nm": 34, "700 to 1350 nm": 5.3}, "mean_interband_ε2_from_800_to_2500_nm": 27}, "structure": {"cell": {"a": 4.906, "b": 6.904, "c": 14.635}, "sites": [["Y", "2a", 0, 0, 0], ["Y", "4i", 0, 0, 0.3431], ["Y", "4j", 0.5, 0, 0.1702], ["Mg", "2d", 0.5, 0, 0.5], ["Pd", "4h", 0, 0.2629, 0.5], ["Pd", "8l", 0, 0.2486, 0.1667]], "relaxed_in": "r²SCAN", "starting_structure": "a calculated one from the Alexandria database"}, "ground_state": {"method": "r²SCAN", "program": "dft", "energy_above_hull_meV_per_atom": 39, "magnetic_order": "none"}, "notes_on_the_results": {"notes": ["The free electrons' plasma energy is 4.64 eV (4.3 along a, 5.2 along b and 4.3 along c). The plasmon is given for light polarised along b, where the crystal conducts best. That polarisation's ε₁ first rises through zero at 2.80 eV, but with an ε₂ of 5.8 that is too damped to count as a plasmon. The lowest zero that is sharp, or has little loss, is the plasmon at 11.29 eV.", "Up to 8 eV, the mean ε₂ of the transitions between bands has a local peak of 8.6 at 5.6 eV. For light polarised along b, the ε₂ of the transitions between bands is already over 1 at 0.3 eV, the lowest energy that is looked at, so no onset is given. A clear window, in which it stays under 1 just above the plasmon, is looked for only where the plasmon lies under 5 eV.", "Between 0.5 and 5 eV, a small sphere of it in water absorbs with its most prominent peak at 2.25 eV, where its cross-section for each volume is 43 μm² per μm³ and ε is −2.9 + 5.4i for the polarisation that absorbs most. The sphere's plasmon needs ε₁ near −3.5 and a small ε₂.", "From 2.64 eV to 2.80 eV, ε₁ is negative for one polarisation and positive for another, and that is the widest of several such stretches. But to count as hyperbolic it has to be larger in size than ε₂ in both, and no such range is 0.05 eV wide. Within that stretch it comes nearest at 2.71 eV, where ε is 0.30 + 5.4i along a, −0.36 + 6.0i along b and −0.13 + 6.2i along c."]}, "run_times": {"this_property": ["r²SCAN single point with independent-particle optics (12 atoms, 243 k-points, 216 bands, k·p interpolation between the k-points): 3.9 min on 4 vCPUs (AMD EPYC)."]}}